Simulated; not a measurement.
{"formula": "TiMoGe4", "space_group": "C2/m", "property": "optical response and colour of a metal", "method": {"name": "r²SCAN", "program": "dft", "known_error": "In our tests on 21 metals, its reflectance near 633 nm missed the measured one by 4 percentage points in the median, but by 19 to 28 in copper, TiN and AuAl₂, and in an earlier test by 38 in VN."}, "notes": ["The spectrum is that of independent particles, without local fields or spin–orbit coupling. The free electrons' damping isn't calculated, but taken as 0.1 eV. The transitions between bands are smeared by 0.1 eV, and their lifetimes, which would smooth peaks and dips, are left out.", "A reflectance is a flat surface's at normal incidence, and the colour is that of its mirror reflection in daylight. They and ε are means over polarisations. The film is free-standing and has that mean ε, and the sunlight is AM1.5G. The sphere is far smaller than the wavelength, and a value for a range is a mean over photon energy. The dip is the lowest clear local minimum from 390 to 750 nm, and its place is only rough.", "The lowest plasmon is taken as the first energy at which ε₁ rises through zero with an ε₂ under 2, or under 5 if that zero is sharp. The strongest peak of energy loss can lie far higher. Over 8 eV ε₁ often grazes zero, so the plasmon can be many eV wide, and another zero could have counted. Its energy hasn't been tested against measurement."], "values": {"unscreened_plasma_energy_of_free_electrons_eV": 4.68, "least_unscreened_plasma_energy_over_polarisations_eV": 3.58, "polarisation_of_plasmon_and_onset": "in the direction in which the crystal conducts best", "lowest_plasmon_eV": 19.27, "interband_onset_eV": null, "reflectance_percent": {"450 nm": 55, "550 nm": 52, "633 nm": 53, "650 nm": 54}, "permittivity_at_633_nm": {"ε1": 8.4, "ε2": 25}, "dip_in_reflectance": {"wavelength_nm": 540, "reflectance_percent": 52}, "interband_ε2": {"0.5 eV": 31, "0.75 eV": 30, "1 eV": 28, "1.25 eV": 33, "1.5 eV": 30, "2 eV": 24, "3 eV": 26, "5 eV": 17}, "colour_CIELAB": {"L*": 78, "a*": 2, "b*": -2, "C*": 3}, "sunlight_absorbed_by_an_opaque_piece_percent": 43, "daylight_through_a_10_nm_film_percent": 18, "width_of_hyperbolic_range_eV": 0.0, "absorption_of_a_small_sphere_in_water_um2_per_um3": {"400 to 700 nm": 8.8, "700 to 1350 nm": 4.2}, "mean_interband_ε2_from_800_to_2500_nm": 30}, "structure": {"cell": {"a": 8.996, "b": 3.308, "c": 6.719, "beta": 111.81}, "sites": [["Ti", "2a", 0, 0, 0], ["Mo", "2c", 0, 0, 0.5], ["Ge", "4i", 0.3377, 0, 0.6661], ["Ge", "4i", 0.3383, 0, 0.1745]], "relaxed_in": "r²SCAN", "starting_structure": "a calculated one from the Alexandria database"}, "ground_state": {"method": "r²SCAN", "program": "dft", "energy_above_hull_meV_per_atom": 112, "magnetic_order": "none"}, "notes_on_the_results": {"notes": ["The free electrons' plasma energy is 4.68 eV (5.3 along b, 5.0 at 7° from c and 3.6 nearly perpendicular to the bc plane). The plasmon is given for light polarised in the direction in which the crystal conducts best. That polarisation's ε₁ first rises through zero at 1.08 eV, but with an ε₂ of 27 that is too damped to count as a plasmon. The lowest zero that is sharp, or has little loss, is the plasmon at 19.27 eV.", "Up to 8 eV, the mean ε₂ of the transitions between bands has local peaks of 34 at 1.3 eV and 19 at 5.4 eV. For light polarised in the direction in which the crystal conducts best, the ε₂ of the transitions between bands is already over 1 at 0.3 eV, the lowest energy that is looked at, so no onset is given. A clear window, in which it stays under 1 just above the plasmon, is looked for only where the plasmon lies under 5 eV.", "At 633 nm, depending on the polarisation, the reflectance runs from 51 to 57%, a contrast of 6 points.", "The absorption of a small sphere of it in water has no strong, clear peak between 0.5 and 5 eV, but rises to 28 μm² per μm³ by 5 eV. The sphere's plasmon needs ε₁ near −3.5 and a small ε₂.", "From 3.92 eV to 5.40 eV, ε₁ is negative for one polarisation and positive for another, and that is the widest of several such stretches. But to count as hyperbolic it has to be larger in size than ε₂ in both, and no such range is 0.05 eV wide. Within that stretch it comes nearest at 5.14 eV, where ε is −3.9 + 18i along c and 4.7 + 21i perpendicular to the bc plane."]}, "run_times": {"this_property": ["r²SCAN single point with independent-particle optics (6 atoms, 768 k-points, 384-point k-mesh for the optics, 81 bands, k·p interpolation between the k-points): 64 s on 4 vCPUs (AMD EPYC)."]}}